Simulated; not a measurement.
{"formula": "CuPtO2", "space_group": "Pmna", "property": "magnetic ground state among collinear orders", "method": {"name": "r²SCAN+U (U = 3 eV on Cu)", "program": "dft", "known_error": "It can choose the wrong order, or give one to a crystal that really has none, and on three antiferromagnets of divalent Cu in our tests, r²SCAN with a U made the strongest coupling 1.3 to 1.9 times the measured one. Its competing phases and elements may have used one too. Put on one zero, their energies agreed within 0.13 meV per atom in nine of ten, but about one magnetic run in fifty ended in another state."}, "notes": ["The moments are spins alone, and a site's is that within a sphere whose radius is about 0.4 of its atom's shortest bond.", "The values with spin–orbit coupling rest on a further run, with no atom moved and the spins started along c. All the others leave it out.", "In our tests on ten oxides and oxychlorides of divalent Cu, the gap in r²SCAN with a U missed measured ones by 0.4 eV on average, and was from 1.0 too narrow to 0.4 too wide.", "With spin–orbit coupling a gap in r²SCAN+U is usually too narrow, so it needn't be nearer the real one than the gap without.", "Where Cu is beyond divalent, the gap and the moments can be false: r²SCAN with a U gave both to LaCuO₃, whose films are paramagnetic metals (Wang et al., arXiv:2504.07369, 2025)."], "caution": "Some of these results are doubtful; see the notes after them.", "values": {"magnetic_order": "antiferromagnetic", "kind_of_order_is_decided_in_this_method": true, "net_moment_μB_per_formula_unit": 0.0, "site_moments_μB": {"Cu": [0.64, -0.64]}, "with_spin_orbit": {"sizes_of_spin_moments_μB": {"Cu": 0.63}}, "without_it_on_the_same_k_points": {"sizes_of_spin_moments_μB": {"Cu": 0.64}}, "list_of_orders": [{"order": "the ground state's order (spins opposed in all of the Cu–Cu pairs at 3.38 Å, half at 4.25 Å and none at 5.24 Å)", "energy_meV_per_magnetic_atom": -20}, {"order": "spins opposed in all of the Cu–Cu pairs at 3.38 Å, none at 4.25 Å and none at 5.24 Å", "energy_meV_per_magnetic_atom": -14.9}, {"order": "spins opposed in half of the Cu–Cu pairs at 3.38 Å, half at 4.25 Å and all at 5.24 Å", "energy_meV_per_magnetic_atom": -13.2}, {"order": "spins opposed in half of the Cu–Cu pairs at 3.38 Å, all at 4.25 Å and all at 5.24 Å", "energy_meV_per_magnetic_atom": -12.0}, {"order": "parallel spins", "energy_meV_per_magnetic_atom": 0}]}, "structure": {"cell": {"a": 5.246, "b": 4.231, "c": 4.26}, "sites": [["Cu", "2a", 0, 0, 0], ["Pt", "2c", 0.5, 0.5, 0], ["O", "4g", 0.25, 0.238, 0.25]], "relaxed_in": "r²SCAN+U (U = 3 eV on Cu)", "starting_structure": "a calculated one from the Materials Project"}, "ground_state": {"method": "r²SCAN+U", "program": "dft", "energy_above_hull_meV_per_atom": 0}, "notes_on_the_results": {"notes": ["By their coarse meshes of k-points, the list's energies can be several meV off.", "Spins are opposed in all of the Cu–Cu pairs at 3.38 Å and in all at 4.23 Å. The spins form alternating (210) layers, 2.2 Å apart.", "This is the lowest state found from 11 collinear starts. The list's distances and energies, per Cu, are from rougher runs with fewer k-points, on the structure relaxed from parallel spins. With the two compared states relaxed and with the full k-points, this state lies 21 meV per Cu below parallel spins. The list leaves out further states, from −11.0 up.", "The electrons with a U may settle in several states, and this is the lowest that a search found in this cell."]}}